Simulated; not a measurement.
{"formula": "C8H10ClN3O2", "space_group": "P-1", "property": "relaxed structure and formation energy", "method": {"name": "r²SCAN+rVV10", "program": "dft", "known_error": "On molecular and organic crystals with hydrogen in our tests, none with a Hubbard U, it put 14 formation energies 0.1 eV per atom below their measured enthalpies, and made volumes 5% too small, on average. Its competing phases and elements may have used any of our builds. Put on one zero, their energies agreed within 0.13 meV per atom in nine of ten, but about one magnetic run in fifty ended in another state."}, "notes": ["The hull is built from a list of measured and predicted phases of these elements, in the same method. Most of those were relaxed by a learned potential and then loosely by DFT, which in a few left the potential's cell as it was.", "The formation energy leaves out zero-point energy, which matters with so much hydrogen, and in our tests those of compounds rich in N–H bonds lay 0.06 to 0.19 eV per atom below their measured enthalpies.", "The cohesive energy is relative to free atoms, and not to free molecules.", "An organic compound can lie far above the hull and still keep, since its bonds change only over high barriers.", "The groups are judged by their atoms' distances, and leave out bonds to metals.", "A label such as C1 counts that element's sites, in the structure's order.", "The formation energy is relative to graphite, H₂ molecules, O₂ molecules, N₂ molecules and Cl₂ molecules.", "Our list of phases has no other structure of this formula, so none was compared.", "In a crystal of molecules, the gap in r²SCAN+rVV10 was typically 35 to 45% narrower than by G₀W₀ in our tests."], "structure": {"cell": {"a": 5.364, "b": 8.017, "c": 11.292, "alpha": 80.74, "beta": 85.17, "gamma": 72.57}, "sites": [["C", "2i", 0.0271, 0.0743, 0.1201], ["C", "2i", 0.0733, 0.214, 0.6024], ["C", "2i", 0.0655, 0.937, 0.2136], ["C", "2i", 0.1608, 0.7731, 0.4703], ["C", "2i", 0.2064, 0.7902, 0.8839], ["C", "2i", 0.3415, 0.9306, 0.6968], ["C", "2i", 0.3621, 0.3546, 0.2217], ["C", "2i", 0.3913, 0.7916, 0.7899], ["H", "2i", 0.0263, 0.3325, 0.646], ["H", "2i", 0.0571, 0.5237, 0.1294], ["H", "2i", 0.0531, 0.5968, 0.6015], ["H", "2i", 0.1787, 0.0742, 0.0503], ["H", "2i", 0.2517, 0.2063, 0.5469], ["H", "2i", 0.2408, 0.8256, 0.2191], ["H", "2i", 0.2431, 0.6832, 0.9583], ["H", "2i", 0.2869, 0.3778, 0.0433], ["H", "2i", 0.3683, 0.6184, 0.6096], ["H", "2i", 0.4773, 0.9397, 0.6218], ["O", "2i", 0.2912, 0.3989, 0.323], ["O", "2i", 0.3055, 0.867, 0.4381], ["N", "2i", 0.1195, 0.0631, 0.6976], ["N", "2i", 0.2005, 0.6461, 0.5648], ["N", "2i", 0.2333, 0.4281, 0.1228], ["Cl", "2i", 0.3256, 0.2975, 0.8661]], "relaxed_in": "r²SCAN+rVV10", "before_relaxation": {"source": "a measured one from the Crystallography Open Database", "space_group": "P-1", "cell": {"a": 5.395, "b": 8.156, "c": 11.441, "alpha": 80.45, "beta": 84.79, "gamma": 72.02}, "sites": [["C", "2i", 0.0308, 0.0718, 0.1196], ["C", "2i", 0.0656, 0.216, 0.6053], ["C", "2i", 0.0705, 0.9349, 0.2111], ["C", "2i", 0.1627, 0.7746, 0.468], ["C", "2i", 0.2019, 0.7928, 0.883], ["C", "2i", 0.3359, 0.9338, 0.6983], ["C", "2i", 0.3655, 0.3507, 0.2225], ["C", "2i", 0.3856, 0.7951, 0.7897], ["H", "2i", 0.0271, 0.3246, 0.6406], ["H", "2i", 0.0903, 0.5085, 0.128], ["H", "2i", 0.0931, 0.587, 0.5799], ["H", "2i", 0.1617, 0.0739, 0.0585], ["H", "2i", 0.2246, 0.206, 0.5529], ["H", "2i", 0.2271, 0.8407, 0.212], ["H", "2i", 0.2348, 0.7002, 0.9474], ["H", "2i", 0.2982, 0.3863, 0.057], ["H", "2i", 0.3337, 0.6318, 0.6074], ["H", "2i", 0.4597, 0.9359, 0.6339], ["O", "2i", 0.2949, 0.3936, 0.3226], ["O", "2i", 0.3027, 0.8687, 0.4373], ["N", "2i", 0.1131, 0.0657, 0.7003], ["N", "2i", 0.2008, 0.6503, 0.5625], ["N", "2i", 0.2371, 0.4232, 0.125], ["Cl", "2i", 0.3201, 0.2975, 0.8692]]}}, "values": {"formation_energy_eV_per_atom": -0.326, "energy_above_hull_meV_per_atom": 186, "cohesive_energy_eV_per_atom": 4.76, "band_gap_eV": 3.03, "gap_is_direct": true, "least_direct_gap_eV": 3.03, "density_g_per_cm3": 1.57, "volume_Å3_per_atom": 9.52, "magnetic_order": "none", "covalent_groups_of_non_metals_per_formula_unit": {"C8H10N3O2": 1}, "dimensions_of_bonding": 0, "is_polar": false, "nearest_neighbours_Å": {"H–N": 1.02, "C–H": 1.08, "C–O": 1.23, "C–N": 1.32, "C–C": 1.38, "H–Cl": 2.12}, "neighbours": {"C1 and C5": "1 H at 1.08 Å and 2 C at 1.38 to 1.39 Å (C–C–C 119 to 120°)", "C2": "2 H at 1.09 Å (109° apart), 1 N at 1.46 Å and 1 C at 1.53 Å (N–C–C 111°)", "C3 and C6": "1 H at 1.08 Å, 1 N at 1.34 to 1.35 Å and 1 C at 1.38 Å (N–C–C 120°)", "C4 and C7": "1 O at 1.23 to 1.25 Å, 1 N at 1.32 to 1.33 Å (O–C–N 124°) and 1 C at 1.49 to 1.53 Å", "C8": "3 C (1 at 1.38, 1 at 1.39 and 1 at 1.49 Å)", "H1, H4, H5, H6, H7 and H10": "1 C at 1.08 to 1.09 Å", "H2 and H8": "1 N at 1.03 Å, facing 1 Cl at 2.12 to 2.17 Å (N–H···Cl 169 to 173°)", "H3 and H9": "1 N at 1.02 Å, facing 1 O at 1.96 to 2.00 Å (N–H···O 157 to 170°)", "O1 and O2": "1 C at 1.23 to 1.25 Å", "N1": "3 C (1 at 1.34, 1 at 1.35 and 1 at 1.46 Å)", "N2 and N3": "2 H at 1.02 to 1.03 Å (119 to 120° apart) and 1 C at 1.32 to 1.33 Å", "Cl": "2 H at 2.12 and 2.17 Å (76° apart)"}, "lowest_mixture_of_other_formulas": [{"formula": "NH4CH2O2N", "space_group": "Ibam", "share_of_atoms": 0.458, "formation_energy_eV_per_atom": -0.731, "structure_is_from": "the Materials Project"}, {"formula": "C", "share_of_atoms": 0.292}, {"formula": "NH4Cl", "space_group": "P-43m", "share_of_atoms": 0.25, "formation_energy_eV_per_atom": -0.706, "structure_is_from": "the Materials Project"}], "energy_above_that_mixture_meV_per_atom": 186}, "measured": ["Measured at 100 K: a = 5.395 Å, b = 8.156 Å, c = 11.441 Å, α = 80.45°, β = 84.79° and γ = 72.02° (Wu and Lee, CrystEngComm, 2012; COD 7207761). The relaxed volume is 3.1% smaller. In the measured cell, the relaxed fractional coordinates put every atom but H within 0.06 Å of its measured place, and every H within 0.32 Å. A measured place of H is often rough, above all where it was found with X-rays, which hardly see H and put it too near the atom that it is bonded to.", "Measured: volume 9.83 Å³/atom (100 K, diffraction)."], "notes_on_the_results": {"notes": ["DFT reaches this structure both by itself and after a learned potential has taken the relaxation's first steps. No distortion of lower symmetry was looked for, except any that an order of spins or orbitals brings, so the crystal may be unstable against one.", "The strongest bonds, judged by their lengths, form separate C₈H₁₀O₂N₃ groups and single Cl atoms, and the shortest contact between those is H–O at 1.96 Å. That joins two of one kind of part, and not parts of different kinds. Between atoms other than H it is O–N at 2.92 Å.", "No moments survive from a start with parallel spins.", "The band gap is direct, at the zone-boundary point k = (0.5, 0, 0.5). The valence bands are as high at a point near k = (−0.38, 0.07, 0.12), to within 0.01 eV. Here k is in the reciprocal axes of the conventional cell."]}, "run_times": {"relaxation_and_ground_state": ["The learned potential PET-MAD, first guess at the structure, which DFT may not use (48 atoms): 34 s on 4 vCPUs (AMD EPYC).", "r²SCAN+rVV10 single point, 2 runs (48 atoms, 24 k-points, spin-polarised): 7 to 10 s each on 16 vCPUs (AMD EPYC).", "r²SCAN+rVV10 relaxation, 4 runs (48 atoms): from 14 s (16 k-points, 6 steps) to 35 s (24 k-points, 15 steps) on 16 vCPUs (AMD EPYC), summing to 85 s.", "r²SCAN+rVV10 single point with band energies, 2 runs (48 atoms, 24 k-points): 15 s (bands at 38 k-points) and 20 s (bands at 110 k-points) on 16 vCPUs (AMD EPYC).", "Together these used 39 vCPU-minutes."]}}